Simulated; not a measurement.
{"fragment": "CH3C(C)OH", "formula": "C3H4O", "face": "Ir(211)", "about": "Part of a network of reactions for the thermal atomic layer deposition of Ir on itself. The slab was cut from the crystal at rev-vdW-DF2's lattice (a = 3.859 Å), and is 8.5 Å thick, with its lowest 50% of atoms held. It has (111) terraces three atoms wide, between (100) steps. In rev-vdW-DF2's tests of this slab with Cl, CO and an adatom, a finer k-mesh than the energies' moved an energy of adsorption by up to 0.008 eV (0.4%), a wider cell (where the site was the same) by 0.009 eV (0.5%), and more held layers by 0.02 eV (1.2%), where the percentages are of those energies' mean size.", "method": "Plane-wave PAW DFT. rev-vdW-DF2 made the structures and vibrations, from starts that learned potentials proposed, and r²SCAN+rVV10, optB88-vdW and RPBE are single points on those structures. optB88-vdW is close kin to rev-vdW-DF2, so their agreement shows little, and RPBE has no dispersion, so it binds large fragments too weakly. A star marks what is adsorbed. Each fragment is alone in its cell on a clean face, where a film that grows is crowded and rough. Energies are electronic, with no zero-point energy unless they say so. The slab is Ir72, with its lowest 36 atoms held, in a cell of 1.09 nm² by 25 Å, with a dipole correction. Its k-mesh is 2×2 shifted for structures and 3×3 shifted for energies, which are extrapolated from a Gaussian smearing of 0.2 eV. Each energy had a search for lower electronic states. rev-vdW-DF2's also tested for a magnet, and the other methods have spin only where it found one. Free molecules and solids were relaxed in rev-vdW-DF2 too, in cells and meshes of their own, and each method has one cutoff for them and the slab. Atoms count as bonded within 1.22 times the sum of their covalent radii plus 0.1 Å, and hollows of different stacking aren't told apart. Wavenumbers are with the slab held still, so by the reduced mass the stretch of a bond to one of its atoms is too low, by up to about half where that atom is much the lighter.", "search": "The learned potential PET-MAD relaxed 112 starts, which were made by docking it at random sites. It then tried 64 changes to the lowest. Another learned potential relaxed 144 more starts. DFT relaxed 5 of the proposed structures.", "known_errors": ["Against 9 binding energies of H, O and small molecules on Ru, Rh and Ir, derived from measurements, the mean absolute error was 0.33 eV (29% of the mean size) in rev-vdW-DF2, 0.49 (43%) in r²SCAN+rVV10, 0.33 (29%) in optB88-vdW and 0.29 (25%) in RPBE. In rev-vdW-DF2, all of them were too strong. RPBE's error is mostly that of NH₃ and two alkanes, which it binds too weakly or not at all. In rev-vdW-DF2, 7 differences between them of over 0.2 eV (0.61 on average) were 25% off, and 100% had the right sign. So rev-vdW-DF2 missed our pass mark (0.2 eV and 25%, with differences under 50% off and 85% right in sign). Trends between faces are barely tested. No measured case had a halogen, a precursor or a large ligand, or was on Mo or a compound.", "A random 75 early fragments were searched again, about three times as hard and from another seed. In rev-vdW-DF2 that found a state over 0.1 eV lower (3% of a mean formation energy) in 6 of them, by at most 0.8 eV. The larger ones among them had had about 50 to 65 starts on PET-MAD, where later ones have 112."], "formation_energy_eV": {"reaction": "3 CH4(g) + H2O(g) → CH3C(C)OH* + 5 H2(g)", "rev-vdW-DF2": 2.12, "r²SCAN+rVV10": 2.33, "optB88-vdW": 2.15, "RPBE": 3.36, "range": "1.24 eV, 50% of their mean size (0.21 eV without RPBE)", "signs": "agree"}, "in_rev-vdW-DF2": {"bonded": "C to 3 Ir", "bonds_to_the_slab_Å": {"C1–Ir(s)": [2.0, 2.01, 2.13]}, "own_bonds_Å": {"C1–C2": 1.41, "C2–C3": 1.49, "C3–H4": 1.1, "C3–H5": 1.1, "C3–H6": 1.1, "C2–O7": 1.34, "O7–H8": 0.99}, "bader_charge_e": -0.16, "bader_charges_e": {"C1": -0.41, "C2": 0.6, "C3": 0.04, "H4": 0.04, "H5": 0.05, "H6": 0.04, "O7": -1.07, "H8": 0.55}, "work_function_eV": {"clean": 5.53, "with_it": 5.11}, "d_band_centre_of_the_bonded_atoms_when_clean_eV": -2.03, "largest_move_of_a_slab_atom_Å": 0.1, "wavenumbers_cm-1": "51 83 111 161 236 293 362 453 518 628 656 902 989 994 1190 1302 1349 1386 1402 1454 2934 2996 3037 3296", "poses_and_their_eV_above_it_on_the_structures_mesh": [["C to 3 Ir", 0.0], ["C to 3 Ir", 0.05], ["C to 3 Ir; C to 1 Ir", 0.09]], "structure_Å": "C1 0.00 0.00 1.06; C2 -0.62 -0.89 1.97; C3 -1.95 -0.71 2.60; H4 -1.82 -0.48 3.66; H5 -2.53 -1.65 2.53; H6 -2.51 0.10 2.11; O7 0.07 -1.92 2.48; H8 0.95 -1.97 2.01; Ir(s) -0.78 -0.95 -0.68; Ir(s) -0.47 1.67 0.07; Ir(s) 1.74 -0.12 0.07"}, "run_times": ["a search for a fragment's poses with the learned potential PET-MAD (80 atoms): 644 s on 16 vCPUs (AMD EPYC).", "relaxations with a learned potential, and not DFT (80 atoms): 18 s on one shared H100.", "rev-vdW-DF2 relaxation of a slab, 6 runs (72 to 80 atoms): 37 to 388 s each on 16 vCPUs (AMD EPYC, Intel Xeon).", "rev-vdW-DF2 single point on a slab, with a search for lower electronic states, 3 runs (72 to 80 atoms): 23 to 428 s each on 16 vCPUs (AMD EPYC).", "r²SCAN+rVV10 single point on a slab, with a search for lower electronic states, 2 runs (72 to 80 atoms): 120 to 259 s each on 16 vCPUs (AMD EPYC, Intel Xeon).", "optB88-vdW single point on a slab, with a search for lower electronic states, 2 runs (72 to 80 atoms): 48 to 65 s each on 16 vCPUs (AMD EPYC).", "RPBE single point on a slab, with a search for lower electronic states, 2 runs (72 to 80 atoms): 37 to 45 s each on 16 vCPUs (AMD EPYC).", "rev-vdW-DF2 force constants of an adsorbate by finite differences in the DFT code, 2 runs (80 atoms): 398 to 907 s each on 16 vCPUs (AMD EPYC, Intel Xeon)."]}